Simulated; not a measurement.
{"formula": "Tl2AgVSe4", "space_group": "Fddd", "property": "relaxed structure and formation energy", "method": {"name": "r²SCAN+rVV10", "program": "our DFT code"}, "notes": ["A learned potential took the relaxation's first steps, and DFT finished it. No distortion of lower symmetry was looked for, except any that an order of spins or orbitals brings, so the crystal may be unstable against one.", "The values with spin–orbit coupling rest on a further run, with no atom moved. All the others leave it out. In our tests on six compounds, our DFT code and VASP differed by 0.01 eV per atom on average in the coupling's effect on the formation energy.", "The hull is built from a list of measured and predicted phases of these elements, in the same method. Most of those were relaxed by a learned potential and then loosely by DFT, which in a few left the potential's cell as it was.", "In our tests the cohesive energies of 22 transition metals missed by 0.4 eV per atom on average, and a compound carries its elements' errors in proportion.", "Without spin–orbit coupling, which lowers free atoms of Tl, Pb, Bi and Po, the cohesive energy is too high.", "r²SCAN+rVV10 puts Cu's and Ag's filled d levels too high, so such a compound's gap is typically 0.6 to 1.1 eV too narrow, and can close."], "values": {"formation_energy_eV_per_atom": -0.558, "energy_above_hull_meV_per_atom": 0, "cohesive_energy_eV_per_atom": 3.51, "band_gap_eV": 1.11, "gap_is_direct": false, "least_direct_gap_eV": 1.16, "density_g_per_cm3": 6.68, "volume_Å3_per_atom": 27.46, "magnetic_order": "none", "formation_energy_with_spin_orbit_eV_per_atom": -0.52, "band_gap_with_spin_orbit_eV": 1.08, "least_direct_gap_with_spin_orbit_eV": 1.13, "dimensions_of_bonding": 3, "is_polar": false, "nearest_neighbours_Å": {"V–Se": 2.29, "Ag–Se": 2.62, "Tl–Se": 3.21}, "neighbours": {"Tl": "8 Se at 3.21 to 3.79 Å", "Ag": "4 Se at 2.62 Å and 2 V at 2.96 Å [AgSe₄ tetrahedron, angles 96 to 117°]", "V": "4 Se at 2.29 Å and 2 Ag at 2.96 Å [VSe₄ tetrahedron, angles 106 to 116°]", "Se": "1 V at 2.29 Å, 1 Ag at 2.62 Å (V–Se–Ag 74°) and 4 Tl at 3.21 to 3.79 Å"}, "shortest_distances_of_other_pairs_Å": {"Tl–Ag": 3.97, "Tl–V": 3.97}, "lowest_mixture_of_other_formulas": [{"formula": "Tl3VSe4", "space_group": "I-43m", "share_of_atoms": 0.667, "formation_energy_eV_per_atom": -0.632, "structure_is_from": "the Materials Project"}, {"formula": "Ag2Se", "space_group": "P2_12_12_1", "share_of_atoms": 0.15, "formation_energy_eV_per_atom": -0.125, "structure_is_from": "the Materials Project"}, {"formula": "V5Se8", "space_group": "C2/m", "share_of_atoms": 0.108, "formation_energy_eV_per_atom": -0.987, "structure_is_from": "the Materials Project"}, {"formula": "AgSe2", "space_group": "Pa-3", "share_of_atoms": 0.075, "formation_energy_eV_per_atom": -0.088, "structure_is_by_analogy": true}], "energy_above_that_mixture_meV_per_atom": -4}, "structure": {"origin_choice": 2, "cell": {"a": 5.928, "b": 13.394, "c": 22.135}, "sites": [["Tl", "16g", 0.125, 0.125, 0.444], ["Ag", "8a", 0.125, 0.125, 0.125], ["V", "8b", 0.125, 0.125, 0.625], ["Se", "32h", 0.0794, 0.2718, 0.9371]], "relaxed_in": "r²SCAN+rVV10", "before_relaxation": {"source": "a calculated one, made by putting other elements into a structure from the Materials Project or the Crystallography Open Database and relaxing it with the learned potential PET-OMat", "space_group": "Fddd", "origin_choice": 2, "cell": {"a": 6.008, "b": 13.81, "c": 22.701}, "sites": [["Tl", "16g", 0.125, 0.125, 0.4482], ["Ag", "8a", 0.125, 0.125, 0.125], ["V", "8b", 0.125, 0.125, 0.625], ["Se", "32h", 0.079, 0.2737, 0.9358]]}}, "notes_on_the_results": {"notes": ["Through its 8 Se, Tl shares faces with 2 Tl, edges with 6 Tl, 2 Ag and 3 V, and corners with 4 Tl, 4 Ag and 2 V. Through its 4 Se, Ag shares edges with 4 Tl and 2 V, and corners with 8 Tl. Through its 4 Se, V shares edges with 6 Tl and 2 Ag, and corners with 4 Tl.", "The formation energy is relative to hcp Tl, fcc Ag, bcc V and trigonal Se.", "Another structure of this formula, one built by analogy with a form of K₂AgVSe₄, in space group C2/c, lies 2 meV per atom below the crystal, which counts as a tie, and has nearly the same volume.", "No moments survive from a start with parallel spins.", "The band gap is indirect, from a point near k = (0.33, 0, 0.05) to a point near k = (0.16, 0, 0). At their nearest, the two edges' k-points lie 0.18 Å⁻¹ apart. The least direct gap lies at a point near k = (0.27, 0, 0). Here k is in the reciprocal axes of the conventional cell."], "on_the_method": {"known_error": "On compounds with a large volume per atom in our tests, it missed measured formation enthalpies by 0.06 eV per atom and volumes by 1.7% on average. Its competing phases and elements may have used any of our builds. Put on one zero, their energies agreed within 0.13 meV per atom in nine of ten, but about one magnetic run in fifty ended in another state."}}, "run_times": {"relaxation_and_ground_state": ["Our DFT code, r²SCAN+rVV10 single point, 2 runs (16 atoms, 20 k-points): 19 s and 46 s (spin-polarised) on 4 vCPUs (Intel Xeon).", "Our DFT code, r²SCAN+rVV10 relaxation, 2 runs (16 atoms): 20 s (20 k-points, 9 steps) and 20 s (120 k-points, 2 steps) on 16 vCPUs (Intel Xeon).", "Our DFT code, r²SCAN+rVV10 single point with band energies, 2 runs (16 atoms, 20 k-points): 14 s (bands at 29 k-points) and 18 s (bands at 65 k-points) on 16 vCPUs (Intel Xeon).", "Our DFT code, r²SCAN+rVV10 single point with band energies (16 atoms, 20 k-points, bands at 14 k-points): 35 s on 4 vCPUs (Intel Xeon).", "Our DFT code, r²SCAN+rVV10+SOC single point with band energies (16 atoms, 20 k-points, bands at 14 k-points): 29 s on 16 vCPUs (Intel Xeon).", "Together these used 34 vCPU-minutes."]}}